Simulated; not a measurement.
{"fragment": "SiH4", "formula": "SiH4", "face": "Ru(10-11)", "about": "Part of a network of reactions for the thermal atomic layer deposition of Ru on itself. The slab was cut from the crystal at rev-vdW-DF2's lattice (a = 2.711, c = 4.276 Å), and is 6.5 Å thick, with its lowest 50% of atoms held. In rev-vdW-DF2 its surface energy is 10% above that of the lowest face that was tried, (0001). In rev-vdW-DF2's tests of this slab with Cl, CO and an adatom, a finer k-mesh than the energies' moved an energy of adsorption by up to 0.02 eV (1.0%), a wider cell (where the site was the same) by 0.008 eV (0.4%), and more held layers by 0.09 eV (4.8%), where the percentages are of those energies' mean size.", "method": "Plane-wave PAW DFT. rev-vdW-DF2 made the structures and vibrations, from starts that learned potentials proposed, and r²SCAN+rVV10, optB88-vdW and RPBE are single points on those structures. optB88-vdW is close kin to rev-vdW-DF2, so their agreement shows little, and RPBE has no dispersion, so it binds large fragments too weakly. A star marks what is adsorbed. Each fragment is alone in its cell on a clean face, where a film that grows is crowded and rough. Energies are electronic, with no zero-point energy unless they say so. The slab is Ru56, with its lowest 28 atoms held, in a cell of 0.93 nm² by 22.5 Å, with a dipole correction. Its k-mesh is 2×2 shifted for structures and 3×3 for energies, which are extrapolated from a Gaussian smearing of 0.2 eV. Each energy had a search for lower electronic states. rev-vdW-DF2's also tested for a magnet, and the other methods have spin only where it found one. Free molecules and solids were relaxed in rev-vdW-DF2 too, in cells and meshes of their own, and each method has one cutoff for them and the slab. Atoms count as bonded within 1.22 times the sum of their covalent radii plus 0.1 Å, and hollows of different stacking aren't told apart. Wavenumbers are with the slab held still, so by the reduced mass the stretch of a bond to one of its atoms is too low, by up to about half where that atom is much the lighter.", "search": "The learned potential PET-MAD relaxed 32 starts, which were made by bringing the free molecule down onto the face, and as that could put its centre on the slab, 24 more that were docked. It then tried 16 changes to the lowest. Another learned potential relaxed 96 more starts. DFT relaxed 2 of the proposed structures.", "known_errors": ["Against 9 binding energies of H, O and small molecules on Ru, Rh and Ir, derived from measurements, the mean absolute error was 0.33 eV (29% of the mean size) in rev-vdW-DF2, 0.49 (43%) in r²SCAN+rVV10, 0.33 (29%) in optB88-vdW and 0.29 (25%) in RPBE. In rev-vdW-DF2, all of them were too strong. RPBE's error is mostly that of NH₃ and two alkanes, which it binds too weakly or not at all. In rev-vdW-DF2, 7 differences between them of over 0.2 eV (0.61 on average) were 25% off, and 100% had the right sign. So rev-vdW-DF2 missed our pass mark (0.2 eV and 25%, with differences under 50% off and 85% right in sign). Trends between faces are barely tested. No measured case had a halogen, a precursor or a large ligand, or was on Mo or a compound.", "A random 75 early fragments were searched again, about three times as hard and from another seed. In rev-vdW-DF2 that found a state over 0.1 eV lower (3% of a mean formation energy) in 6 of them, by at most 0.8 eV. The larger ones among them had had about 50 to 65 starts on PET-MAD, where later ones have 112."], "first_starts_that_became_something_else_on_PET-MAD": {"SiH* + 3 H*": 16, "SiH2* + 2 H*": 8, "SiH3* + H*": 4}, "adsorption_energy_eV": {"reaction": "SiH4(g) → SiH4*", "rev-vdW-DF2": -2.22, "r²SCAN+rVV10": -2.57, "optB88-vdW": -2.09, "RPBE": -1.6, "range": "0.97 eV, 46% of their mean size (0.48 eV without RPBE)", "signs": "agree"}, "desorption": {"about": "Whole, by detailed balance with an ideal gas, assuming that every collision sticks with no barrier, on 15 sites a nm². It may react sooner. The adsorbate's atoms vibrate harmonically on a rigid slab, with imaginary modes and those under 50 cm⁻¹ raised to that, which understates the entropy of what is loosely bound.", "°C": [200, 300, 400], "rev-vdW-DF2_zero_point_change_on_adsorbing_eV": -0.05, "free_energy_of_adsorption_at_10_Pa_eV": {"rev-vdW-DF2": [-1.25, -1.04, -0.83], "r²SCAN+rVV10": [-1.59, -1.39, -1.18], "optB88-vdW": [-1.11, -0.9, -0.7], "RPBE": [-0.63, -0.42, -0.21]}, "log10_rate_constant_per_s": {"rev-vdW-DF2": [-9.1, -5.0, -2.2], "r²SCAN+rVV10": [-12.8, -8.1, -4.8], "optB88-vdW": [-7.7, -3.8, -1.1], "RPBE": [-2.5, 0.4, 2.5], "range": [10.3, 8.5, 7.3], "range_without_RPBE": [5.1, 4.3, 3.7]}}, "in_rev-vdW-DF2": {"bonded": "Si to 2 Ru; H to 1 Ru (×2)", "bonds_to_the_slab_Å": {"Si1–Ru(s)": [2.41, 2.42], "H2–Ru(s)": [1.69], "H3–Ru(s)": [1.68]}, "own_bonds_Å": {"Si1–H2": 1.87, "Si1–H3": 1.9, "Si1–H4": 1.5, "Si1–H5": 1.5}, "bader_charge_e": 0.03, "bader_charges_e": {"Si1": 1.9, "H2": -0.3, "H3": -0.28, "H4": -0.65, "H5": -0.64}, "work_function_eV": {"clean": 5.2, "with_it": 5.15}, "d_band_centre_of_the_bonded_atoms_when_clean_eV": -1.37, "largest_move_of_a_slab_atom_Å": 0.11, "wavenumbers_cm-1": "53 64 225 304 344 400 479 606 628 725 935 1704 1727 2112 2116", "structure_Å": "Si1 0.00 0.00 2.05; H2 -0.01 -1.84 1.72; H3 -0.09 1.87 1.71; H4 1.27 0.02 2.85; H5 -1.12 -0.01 3.05; Ru(s) -0.17 1.40 0.09; Ru(s) -0.17 -1.41 0.09"}, "doubts": ["Some of these results are doubtful; see the notes after them."], "notes_on_the_results": {"doubts": ["In DFT 1 of its 2 starts didn't stay whole, and the lowest of those became SiH2* + 2 H*, so this minimum may be a high and short-lived one, whose energy is no guide to how strongly the face binds it."]}, "run_times": ["a search for a fragment's poses with the learned potential PET-MAD (61 atoms): 254 s on 16 vCPUs (AMD EPYC).", "relaxations with a learned potential, and not DFT (61 atoms): 14 s on one shared H100.", "rev-vdW-DF2 relaxation of a slab, 3 runs (56 to 61 atoms): 27 to 961 s each on 16 vCPUs (AMD EPYC, Intel Xeon).", "rev-vdW-DF2 single point on a slab, with a search for lower electronic states, 3 runs (56 to 61 atoms): 19 to 755 s each on 16 vCPUs (AMD EPYC, Intel Xeon).", "r²SCAN+rVV10 single point on a slab, with a search for lower electronic states, 2 runs (56 to 61 atoms): 134 to 222 s each on 16 vCPUs (AMD EPYC, Intel Xeon).", "optB88-vdW single point on a slab, with a search for lower electronic states, 2 runs (56 to 61 atoms): 45 to 110 s each on 16 vCPUs (AMD EPYC, Intel Xeon).", "RPBE single point on a slab, with a search for lower electronic states, 2 runs (56 to 61 atoms): 65 to 71 s each on 16 vCPUs (Intel Xeon).", "rev-vdW-DF2 force constants of an adsorbate by finite differences in the DFT code (61 atoms): 359 s on 16 vCPUs (AMD EPYC)."]}